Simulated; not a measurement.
{"formula": "Sc5Mg4Zr", "space_group": "P4/mmm", "property": "electric field gradients and quadrupole couplings", "method": {"name": "r²SCAN", "program": "dft", "known_error": "In our tests on 74 crystals, none a known magnet or with a U, 83 quadrupole couplings lay typically 10% from the measured ones, but small ones can be far off, and in four salts with nearly degenerate d orbitals Fe's Mössbauer splittings were mostly 1.6 to 3 times too large."}, "notes": ["The gradients are for atoms at rest. Vzz is the tensor's principal value of largest size. A coupling is the size of eQVzz/h, for the isotope's tabulated quadrupole moment Q (Stone, IAEA, INDC(NDS)-0833, 2021). A site's number counts its element's sites in the structure's order.", "The gradients are those of the magnetic state, whose order, uneven filling of the orbitals or slight distortion can give a site a gradient or an asymmetry that the structure's symmetry forbids. Where it makes a site's atoms differ, the largest is given. An NQR line leaves out the hyperfine field of that order, which would split it."], "caution": "Some of these results are doubtful; see the notes after them.", "structure": {"cell": {"a": 3.4, "c": 20.291}, "sites": [["Sc", "1a", 0, 0, 0], ["Sc", "2g", 0, 0, 0.1945], ["Sc", "2g", 0, 0, 0.3972], ["Mg", "2h", 0.5, 0.5, 0.0974], ["Mg", "2h", 0.5, 0.5, 0.2941], ["Zr", "1d", 0.5, 0.5, 0.5]], "relaxed_in": "r²SCAN", "starting_structure": "a calculated one from the Alexandria database"}, "values": {"sites": {"Sc1": {"Vzz_1e21_V_per_m2": 0.34, "asymmetry": 0.0, "Vzz_axis": "along c", "isotope": "45Sc", "quadrupole_coupling_size_MHz": 1.8, "highest_NQR_line_MHz": 0.386}, "Sc2": {"Vzz_1e21_V_per_m2": 0.67, "asymmetry": 0.0, "Vzz_axis": "along c", "isotope": "45Sc", "quadrupole_coupling_size_MHz": 3.58, "highest_NQR_line_MHz": 0.768}, "Sc3": {"Vzz_1e21_V_per_m2": 0.24, "asymmetry": 0.0, "Vzz_axis": "along c", "isotope": "45Sc", "quadrupole_coupling_size_MHz": 1.26, "highest_NQR_line_MHz": 0.27}, "Mg1": {"Vzz_1e21_V_per_m2": -0.01}, "Mg2": {"Vzz_1e21_V_per_m2": -0.27, "asymmetry": 0.0, "isotope": "25Mg", "quadrupole_coupling_size_MHz": 1.28, "highest_NQR_line_MHz": 0.385}, "Zr": {"Vzz_1e21_V_per_m2": 2.52, "asymmetry": 0.0, "isotope": "91Zr", "quadrupole_coupling_size_MHz": 10.7, "highest_NQR_line_MHz": 3.21}}}, "ground_state": {"method": "r²SCAN", "program": "dft", "energy_above_hull_meV_per_atom": 17, "magnetic_order": "antiferromagnetic", "kind_of_order_is_decided_in_this_method": false}, "notes_on_the_results": {"notes": ["At Sc1, a coarser mesh of k-points changes the gradient by 8%.", "At Sc3, a coarser mesh of k-points changes the gradient by 6%.", "At Mg1, Mg2 and Zr, a coarser mesh of k-points may change the gradient by up to a quarter, or by 0.04 × 10²¹ V/m² where it is small.", "At Mg1 the asymmetry comes out as 0.00, and 25Mg's coupling and highest NQR line as 0.051 and 0.015 MHz. Only Vzz is given as a value, and it shows only that the gradient is near zero, since in a metal so small a one may be mostly the k-mesh's noise.", "The remaining notes are on the crystal's structure and ground state.", "The magnetic order is undecided, since the lowest states are too close to rank with confidence. Only some starts reach its moments, and DFT often gives such a metal moments that the real one lacks, so this one's may not be real."]}, "run_times": {"this_property": ["r²SCAN single point with electric field gradients, 2 runs (20 atoms, spin-polarised): 49 s (200 k-points) and 73 s (392 k-points) on 16 vCPUs (AMD EPYC)."]}}